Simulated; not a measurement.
{"formula": "Ag2Sn3I8", "space_group": "C2/m", "property": "relaxed structure and formation energy", "method": {"name": "r²SCAN+rVV10", "program": "our DFT code", "known_error": "On layered crystals in our tests, it missed measured formation enthalpies by 0.08 eV per atom and volumes by 1.9% on average. Its competing phases and elements may have used any of our builds. Put on one zero, their energies agreed within 0.13 meV per atom in nine of ten, but about one magnetic run in fifty ended in another state."}, "notes": ["A learned potential took the relaxation's first steps, and DFT finished it. No distortion of lower symmetry was looked for, except any that an order of spins or orbitals brings, so the crystal may be unstable against one.", "The values with spin–orbit coupling rest on a further run, with no atom moved. All the others leave it out. In our tests on six compounds, our DFT code and VASP differed by 0.01 eV per atom on average in the coupling's effect on the formation energy.", "The hull is built from a list of measured and predicted phases of these elements, in the same method. Most of those were relaxed by a learned potential and then loosely by DFT, which in a few left the potential's cell as it was.", "In our tests the cohesive energies of 22 transition metals missed by 0.4 eV per atom on average, and a compound carries its elements' errors in proportion.", "A label such as Sn1 counts that element's sites, in the structure's order.", "The formation energy is relative to fcc Ag, grey Sn and solid I₂.", "Our list of phases has no other structure of this formula, so none was compared.", "r²SCAN+rVV10 puts Cu's and Ag's filled d levels too high, so such a compound's gap is typically 1 to 2 eV too narrow, and can close.", "With spin–orbit coupling a gap in r²SCAN+rVV10 is usually too narrow, so it needn't be nearer the real one than the gap without."], "structure": {"cell": {"a": 15.082, "b": 9.041, "c": 7.847, "beta": 110.45}, "sites": [["Ag", "4i", 0.3954, 0, 0.9343], ["Sn", "2a", 0, 0, 0], ["Sn", "4h", 0, 0.2484, 0.5], ["I", "4i", 0.1341, 0, 0.7612], ["I", "4i", 0.3689, 0, 0.2652], ["I", "8j", 0.1317, 0.2401, 0.2619]], "relaxed_in": "r²SCAN+rVV10", "before_relaxation": {"source": "a calculated one from the Alexandria database", "space_group": "C2/m", "cell": {"a": 16.251, "b": 9.188, "c": 7.919, "beta": 108.26}, "sites": [["Ag", "4i", 0.4, 0, 0.9381], ["Sn", "2a", 0, 0, 0], ["Sn", "4h", 0, 0.2503, 0.5], ["I", "4i", 0.1201, 0, 0.7444], ["I", "4i", 0.3763, 0, 0.2715], ["I", "8j", 0.1233, 0.2399, 0.2516]]}}, "values": {"formation_energy_eV_per_atom": -0.425, "energy_above_hull_meV_per_atom": 20, "cohesive_energy_eV_per_atom": 2.61, "band_gap_eV": 2.05, "gap_is_direct": false, "least_direct_gap_eV": 2.12, "density_g_per_cm3": 5.26, "volume_Å3_per_atom": 38.56, "magnetic_order": "none", "formation_energy_with_spin_orbit_eV_per_atom": -0.406, "band_gap_with_spin_orbit_eV": 1.92, "least_direct_gap_with_spin_orbit_eV": 1.96, "dimensions_of_bonding": 2, "is_polar": false, "nearest_neighbours_Å": {"Ag–I": 2.76, "Sn–I": 3.15}, "neighbours": {"Ag": "4 I (3 at 2.76 and 1 at 3.69 Å) and 1 Ag at 2.96 Å [AgI₄, all to one side, with angles of 82, 117 and 119°; 3 more I at 4.29 to 4.36 Å]", "Sn1": "6 I (4 at 3.17 and 2 at 3.20 Å) [SnI₆ octahedron, angles 87 to 93°]", "Sn2": "6 I (2 at 3.15, 2 at 3.17 and 2 at 3.23 Å) [SnI₆ octahedron, angles 88 to 94°]", "I1": "3 Sn (1 at 3.20 and 2 at 3.23 Å) and 1 Ag at 3.69 Å", "I2": "1 Ag at 2.76 Å and 2 Sn at 3.15 Å", "I3": "1 Ag at 2.76 Å and 2 Sn at 3.17 Å"}, "lowest_mixture_of_other_formulas": [{"formula": "SnI2", "space_group": "P3m1", "share_of_atoms": 0.692, "formation_energy_eV_per_atom": -0.523, "structure_is_by_analogy": true}, {"formula": "AgI", "space_group": "P6_3mc", "share_of_atoms": 0.308, "formation_energy_eV_per_atom": -0.269, "structure_is_from": "the Materials Project"}], "energy_above_that_mixture_meV_per_atom": 20}, "notes_on_the_results": {"notes": ["Through its 4 I, Ag shares corners with 9 Sn. Through its 6 I, each Sn shares edges with 4 Sn, and corners with 6 Ag.", "The strongest bonds, judged by their lengths, form layers, and the shortest contact between those is Ag–I at 3.69 Å.", "No moments survive from a start with parallel spins.", "The band gap is indirect, from a point near k = (0, 0.7, 0) to the zone-boundary point k = (1, 0, 0). At their nearest, the two edges' k-points lie 0.21 Å⁻¹ apart. The least direct gap lies at the zone-boundary point k = (1, 0, 0). Here k is in the reciprocal axes of the conventional cell."]}, "run_times": {"relaxation_and_ground_state": ["The learned potential PET-MAD, first guess at the structure, which DFT may not use (13 atoms): 13 s on 4 vCPUs (Intel Xeon).", "Our DFT code, r²SCAN+rVV10 single point, 2 runs (13 atoms): 11 s (16 k-points) and 35 s (24 k-points, spin-polarised) on 4 vCPUs (Intel Xeon).", "Our DFT code, r²SCAN+rVV10 relaxation, 2 runs (13 atoms): 7 s (24 k-points, 8 steps) and 26 s (80 k-points, 2 steps) on 16 vCPUs.", "Our DFT code, r²SCAN+rVV10 single point with band energies, 3 runs (13 atoms, 24 k-points): from 9 s (bands at 14 k-points) to 19 s (bands at 65 k-points) on 16 vCPUs (Intel Xeon), summing to 37 s.", "Our DFT code, r²SCAN+rVV10+SOC single point with band energies, 2 runs (13 atoms, 16 k-points): 9 s (bands at 9 k-points) and 42 s (with a search for the band edges over many further k-points) on 16 vCPUs.", "Together these used 36 vCPU-minutes."]}}